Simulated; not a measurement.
{"formula": "C9H14EuN3O10S3", "space_group": "P-1", "property": "effective masses", "method": {"name": "r²SCAN+rVV10 without spin–orbit coupling or phonons, as the bare bands' conductivity masses, averaged over each edge's carriers at 300 K", "program": "The DFT code and BoltzTraP2 26.3.1"}, "notes": ["A carrier's mass is the harmonic mean over directions.", "The distance to the next band is the least at one k-point, among the states within 0.1 eV of the edge.", "A density-of-states mass is that of one band with both spins which would hold as many carriers.", "Spin–orbit coupling on its heavy atoms can change the masses markedly.", "The moments are held in their order, which a real crystal may have lost at 300 K. Another order, even of nearly the same energy, can halve or double a heavy mass.", "Values are capped at 50 mₑ. A heavier mass is only rough, and the interpolation's noise can make it far too light.", "Coordinates of k are in the reciprocal axes of the conventional cell.", "The remaining notes are on the crystal's structure and ground state.", "r²SCAN puts Eu's filled 4f levels too high, which narrows the gap of a compound of divalent Eu or closes it, and its volume can be 5% too small. It also binds trivalent Eu too weakly, by about 0.6 eV for each Eu atom beyond its usual error, in our test against measurement.", "Beside the open 4f shell of trivalent Ce, Eu or Yb, the gap in r²SCAN+rVV10 usually opens at the 4f levels, and was 4 to 8 times too narrow in our tests on five oxides.", "r²SCAN+rVV10 can choose the wrong magnetic order, or give one to a crystal that really has none."], "caution": "Some of these results are doubtful; see the notes after them.", "values": {"electron_mass_mₑ": "over 50", "electron_masses_by_direction_mₑ": {"at 6° from b": "over 50", "at 12° from [10−1]": "over 50", "at 18° from [101]": "over 50"}, "electron_density_of_states_mass_mₑ": 11, "effective_density_of_conduction_states_at_300_K_per_cm3": 9.6e+20, "conduction_bottom_at": "zone-boundary point k = (0.5, 0, −0.5)", "distance_to_the_next_conduction_band_of_its_spin_eV": 0.04, "distance_to_the_conduction_bottom_of_the_other_spin_eV": 3.35, "hole_mass_mₑ": 9.7, "hole_masses_by_direction_mₑ": {"at 12° from b": 3.9, "at 8° from a": 24, "at 3° from the normal to the ab plane": "over 50"}, "hole_density_of_states_mass_mₑ": 7.4, "effective_density_of_valence_states_at_300_K_per_cm3": 5e+20, "valence_top_at": "zone-boundary point k = (0.5, 0.5, −0.5)", "distance_to_the_next_valence_band_of_its_spin_eV": 0.03, "distance_to_the_valence_top_of_the_other_spin_eV": 0.01}, "structure": {"cell": {"a": 8.22, "b": 8.927, "c": 11.537, "alpha": 99.3, "beta": 101.22, "gamma": 94.54}, "sites": [["N", "2i", 0.1099, 0.0525, 0.3215], ["N", "2i", 0.1163, 0.8862, 0.5865], ["N", "2i", 0.1277, 0.131, 0.7061], ["H", "2i", -0.0062, 0.41, 0.7205], ["H", "2i", 0.0003, 0.8101, 0.9849], ["H", "2i", 0.0735, 0.2425, 0.1502], ["H", "2i", 0.0884, 0.5232, 0.155], ["H", "2i", 0.2164, 0.7418, 0.4923], ["H", "2i", 0.2114, 0.0775, 0.0973], ["H", "2i", 0.2033, 0.8447, 0.8775], ["H", "2i", 0.3611, 0.2136, 0.4334], ["H", "2i", 0.373, -0.0103, 0.1058], ["H", "2i", 0.3519, 0.3206, 0.6755], ["H", "2i", 0.3441, 0.6484, 0.5493], ["H", "2i", 0.3511, 0.963, 0.8694], ["H", "2i", 0.4057, 0.4072, 0.5014], ["H", "2i", 0.439, 0.7053, 0.3316], ["Eu", "2i", 0.4861, 0.3286, 0.0912], ["C", "2i", -0.0106, 0.393, 0.8114], ["C", "2i", 0.0243, 0.9146, 0.2799], ["C", "2i", 0.0322, 0.1482, 0.3871], ["C", "2i", 0.1642, 0.4272, 0.8902], ["C", "2i", 0.1929, 0.0245, 0.6398], ["C", "2i", 0.3281, 0.3283, 0.4254], ["C", "2i", 0.3704, 0.3625, 0.3104], ["C", "2i", 0.4522, 0.2508, 0.6997], ["C", "2i", 0.4925, 0.2671, 0.8344], ["O", "2i", 0.0003, 0.8397, 0.9074], ["O", "2i", 0.2152, 0.344, 0.9641], ["O", "2i", 0.2435, 0.5463, 0.874], ["O", "2i", 0.2622, 0.3642, 0.2179], ["O", "2i", 0.287, 0.6635, 0.4702], ["O", "2i", 0.329, 0.0852, 0.0934], ["O", "2i", 0.316, 0.8544, 0.8602], ["O", "2i", 0.466, 0.5983, 0.106], ["O", "2i", 0.4842, 0.1558, 0.8881], ["O", "2i", 0.4747, 0.6184, 0.6902], ["S", "2i", 0.1171, 0.3369, 0.4431], ["S", "2i", 0.1266, 0.7881, 0.1951], ["S", "2i", 0.3953, 0.059, 0.6187]], "relaxed_in": "r²SCAN+rVV10", "starting_structure": "a measured one from the Crystallography Open Database"}, "ground_state": {"method": "r²SCAN+rVV10", "program": "dft", "energy_above_hull_meV_per_atom": 143, "magnetic_order": "ferromagnetic", "kind_of_order_is_decided_in_this_method": false}, "notes_on_the_results": {"notes": ["Electrons, whose edge lies at the zone-boundary point k = (0.5, 0, −0.5): 250 mₑ at 6° from b, 810 at 12° from [10−1] and 1100 at 18° from [101], with a harmonic mean of 500. Their density-of-states mass, that of one band with both spins which would hold as many carriers as all their valleys do, is 11.4 mₑ. At the edge's own wavevector, the next band of its spin lies 0.06 eV higher. Among the states within 0.1 eV of the edge, that vertical distance falls to about 0.04 eV. The other spin's edge lies about 3.35 eV higher.", "Holes, whose edge lies at the zone-boundary point k = (0.5, 0.5, −0.5): 3.90 mₑ at 12° from b, 23.5 at 8° from a and 110 at 3° from the normal to the ab plane, with a harmonic mean of 9.72. Their density-of-states mass, that of one band with both spins which would hold as many carriers as all their valleys do, is 7.36 mₑ. At the edge's own wavevector, the next band of its spin lies 0.11 eV lower. Among the states within 0.1 eV of the edge, that vertical distance falls to about 0.03 eV. The other spin's edge lies about 0.01 eV lower.", "The gap of these bands, 0.24 eV, is well under HSE06's, 2.13, so their edges may be other states than the real ones, or have other shapes.", "The remaining notes are on the crystal's structure and ground state.", "Its Eu has a moment of about 6 μB, which marks it as trivalent, or nearly so. The real trivalent ion has no moment in its ground state, since its orbital moment, which is left out here, cancels its spin. r²SCAN+rVV10 also puts its one empty majority-spin 4f level at or just above the Fermi level, which closes any real gap or makes it far too narrow.", "The magnetic order is undecided, since the lowest states are too close to rank with confidence."], "on_the_method": {"known_error": "We have no test on magnets or on bands as narrow as its electrons' and holes', whose masses depend strongly on the functional, and whose real carriers often hop as small polarons."}}, "run_times": {"this_property": ["r²SCAN+rVV10 single point with band energies, 7 runs (80 atoms, 60 k-points, spin-polarised): from 67 s (bands at 37 k-points) to 3.3 min (bands at 160 k-points) on 16 vCPUs (AMD EPYC), summing to 17 min.", "BoltzTraP2, band interpolation and Boltzmann transport (80 atoms, 14 bands, 248 irreducible k-points): 8 s on 4 vCPUs (Intel Xeon).", "Together these used 4.6 vCPU-hours."]}}